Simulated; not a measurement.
{"property": "binding energies and charge levels of a defect pair", "host": "bulk 2H-MoS₂", "formula": "MoS2", "space_group": "P6_3/mmc", "defect": "F on a site of S next to an interstitial H", "symbol": "F_S–H_i", "method": "The defects' values and the gaps are calculated by DFT, and not measured. The main ones are the hybrid HSE06's, with r²SCAN's beside them where those were obtained. The program is the DFT code, a plane-wave PAW code, at 420 eV, with one mean-value k-point in each supercell. In every functional the cell is held at the measured lattice, and the host's sites and the distances between them are r²SCAN's. At each charge r²SCAN relaxed many starts in the small cell (sites, bonds made or broken, spins and random moves), and the best of those in the main cell. HSE06 then relaxed the best few at the charges that might be stable, with further starts where a carrier might settle on one atom. Charged cells have Kumagai and Oba's correction (Phys. Rev. B 89, 195205), by our own code, with the static permittivity. Band edges are the perfect crystal's in the same functional, a hybrid's from a coarse mesh plus r²SCAN's change to a fine one, and they aren't shifted to the measured gap. As a check of the size, r²SCAN's lowest structures were relaxed again in the large cell. There is no spin–orbit coupling, dispersion term or vibrational energy. Each run's spin is collinear and fixed. Open shells with no net spin were tried only on dangling bonds in a covalent crystal, or where some moments had turned over by themselves. Holes on separate anions were mostly tried only with parallel spins, so their net spin is undecided.", "known_error": "Against 60 measured levels of pairs, most of them in Si and none a deep one in an oxide, this method's HSE06 missed by 0.09 eV on average and by at most 0.42, so close levels or spins may be in the wrong order, and 14 of the 60 came out metastable or at or beyond a band's edge. Against 18 measured binding energies HSE06 missed by 0.21 eV on average and by at most 0.74, nearly always binding too strongly. Other functionals' values weren't checked against measurements. Levels in wide-gap oxides and nitrides are probably less sure, since they move with the share of exact exchange. The large cell moved about 95% of r²SCAN's levels and bindings by 0.09 eV or less, though it tends to move a layered host's further. Searching 61 defects again, with three times the random moves, found a lower state in HSE06 for 5 of them, by 0.2 to 0.5 eV, and at 7 of 183 stable charges.", "definitions": "The two parts are nearest neighbours of their kinds of site, and an interstitial lies beside its partner or on an atom beside it. A binding energy is the separate parts' energy less the pair's, so it's positive where they attract. At a fixed charge the parts share it in the cheapest way that their counted states allow, which may leave a hole (h⁺) or an electron (e⁻) to the crystal. At a given Fermi level each has its own stable charge, and electrons come and go at that level. A neutral defect is the lowest of its neutral state and its charged ones with their carriers given to the crystal, at the band's edge or self-trapped. Each charge has the lowest sites, shape and spin that were found for it, so a level may join states on unlike sites. Levels are thermodynamic. Stable charges, structures and unlabelled values are HSE06's. A level at or just beyond an edge is of a localised state, and may lie inside the real gap, above all where HSE06's is too narrow. Another functional's values are for the same charges, from its own valence band, and may lie outside its own gap. They're left out where no such state was obtained in it, or its lowest isn't counted. A state isn't counted if a carrier has over 30% of its weight spread on the far half of the atoms, so shallow, hydrogen-like levels are missing, and such a donor or acceptor shows as charged across the gap. Nor is one in which the host breaks down at an extreme charge, by joining its anions with more holes than the parts bring or by further atoms leaving their sites, though most that have a milder charge's shape do count, as do most pairs with v_O at +2. Such states weren't searched in full. A state's energy is its cell's less the perfect cell's, with its electrons exchanged at the valence band's top and no reservoir for its atoms. Its nearest atoms are in Å from its middle. An atom's moment is the spin in its share of the cell, which can be a neighbour's dangling bond's. A small v is a vacancy.", "notes_with_values_in_HSE06_unless_they_name_another_method": [], "band_gap_eV": {"HSE06": 1.44, "r2SCAN": 1.0}, "binding_energies": {"at_fixed_charge": [{"reaction": "F_S(+1) + H_i(+1) → F_S–H_i(+2)", "binding_eV": {"HSE06": -0.11, "r2SCAN": -0.12, "r2SCAN_in_the_large_cell": -0.19}}, {"reaction": "F_S(0) + H_i(0) → F_S–H_i(0)", "binding_eV": {"HSE06": 1.13, "r2SCAN": 1.07, "r2SCAN_in_the_large_cell": 1.08}}, {"reaction": "F_S(0) + H_i(-1) → F_S–H_i(-1)", "binding_eV": {"HSE06": 1.23, "r2SCAN": 1.06, "r2SCAN_in_the_large_cell": 1.07}}], "by_fermi_level_in_HSE06": [{"fermi_level": "the valence band's top", "reaction": "F_S(+1) + H_i(+1) → F_S–H_i(+2)", "binding_eV": {"HSE06": -0.11}}, {"fermi_level": "mid-gap", "reaction": "F_S(0) + H_i(+1) + e⁻ → F_S–H_i(0)", "binding_eV": {"HSE06": 0.9}}, {"fermi_level": "the conduction band's bottom", "reaction": "F_S(-1) + H_i(-1) → F_S–H_i(-1) + e⁻", "binding_eV": {"HSE06": 1.16}}], "between_neutral_defects_in_HSE06": {"binding_eV": {"HSE06": 1.13}, "with_their_carriers_in_the_crystal": []}}, "stable_charges_in_HSE06": [2, 0, -1], "charge_transition_levels": [{"transition": "(+2/0)", "above_valence_band_eV": {"HSE06": 0.13, "r2SCAN": -0.05, "r2SCAN_in_the_large_cell": -0.07}, "below_conduction_band_in_HSE06_eV": 1.3}, {"transition": "(0/-1)", "above_valence_band_eV": {"HSE06": 1.08, "r2SCAN": 0.86, "r2SCAN_in_the_large_cell": 0.84}, "below_conduction_band_in_HSE06_eV": 0.36}], "levels_of_metastable_charges_between": [{"transition": "(+2/+1)", "above_valence_band_eV": {"HSE06": 0.37, "r2SCAN": 0.22}, "below_conduction_band_in_HSE06_eV": 1.07}], "parts_alone": {"F_S": {"stable_charges_in_HSE06": [1, 0, -1], "charge_transition_levels": [{"transition": "(+1/0)", "above_valence_band_eV": {"HSE06": 0.56, "r2SCAN": 0.44, "r2SCAN_in_the_large_cell": 0.47}, "below_conduction_band_in_HSE06_eV": 0.88}, {"transition": "(0/-1)", "above_valence_band_eV": {"HSE06": 1.36, "r2SCAN": 1.05, "r2SCAN_in_the_large_cell": 1.04}, "below_conduction_band_in_HSE06_eV": 0.07}]}, "H_i": {"stable_charges_in_HSE06": [1, 0, -1], "charge_transition_levels": [{"transition": "(+1/0)", "above_valence_band_eV": {"HSE06": 0.95, "r2SCAN": 0.66, "r2SCAN_in_the_large_cell": 0.66}, "below_conduction_band_in_HSE06_eV": 0.49}, {"transition": "(0/-1)", "above_valence_band_eV": {"HSE06": 1.19, "r2SCAN": 0.85, "r2SCAN_in_the_large_cell": 0.83}, "below_conduction_band_in_HSE06_eV": 0.25}]}}, "states": [{"method": "HSE06", "charge": 2, "stable_for_fermi_levels_eV": [0.0, 0.13], "net_spin_μB": 0, "structure": "One F lies 0.34 Å from a 3-fold site of S, with 3 Mo at 2.20 to 2.21 Å and 1 S at 2.77 Å. One H lies between the sites, with 1 S at 1.36 Å. Those two atoms are 2.85 Å apart.", "energy_eV": {"HSE06": 81.237}, "of_which_Kumagai_Oba_correction_eV": 0.351, "nearest_atoms": ["F 0.80 -0.46 1.08", "H -0.80 0.46 -1.08", "S -0.77 0.45 -2.44", "Mo -0.77 0.44 2.33", "Mo 2.39 0.44 2.32", "Mo 0.81 -2.29 2.32", "S -0.76 2.25 0.77", "S -2.33 -0.46 0.77", "S 0.81 -0.47 3.86", "S 2.38 2.25 0.77", "S -0.76 -3.19 0.77", "S 2.37 -3.19 0.77", "S 3.95 -0.46 0.77", "Mo -2.40 -0.50 -3.86", "Mo -0.77 2.33 -3.86"], "next_state_found": {"method": "HSE06", "higher_by_eV": {"HSE06": 0.32}, "net_spin_μB": 0, "structure": "One F lies 0.34 Å from a 3-fold site of S, with 3 Mo at 2.18 to 2.21 Å and 1 S at 2.77 Å. One H lies between the sites, with 1 S at 1.36 Å. Those two atoms are 3.49 Å apart."}}, {"method": "HSE06", "charge": 1, "stable_for_fermi_levels_eV": null, "net_spin_μB": 1, "structure": "One F lies 0.37 Å from a 3-fold site of S, with 3 Mo at 2.14 to 2.61 Å. One H lies between the sites, with 1 S at 1.36 Å. Those two atoms are 3.78 Å apart. Its largest moments, in μB, are 0.81 on Mo.", "energy_eV": {"HSE06": 81.602}, "of_which_Kumagai_Oba_correction_eV": 0.082}, {"method": "HSE06", "charge": 0, "stable_for_fermi_levels_eV": [0.13, 1.08], "net_spin_μB": 0, "structure": "One H lies between the sites, with 1 Mo at 1.64 Å and 1 F at 1.75 Å. One F lies 0.67 Å from a 3-fold site of S, with 1 H at 1.75 Å, 2 Mo at 2.14 Å and 2 S at 2.69 Å. Those two atoms are 1.75 Å apart.", "energy_eV": {"HSE06": 81.505}, "of_which_Kumagai_Oba_correction_eV": 0, "nearest_atoms": ["H 0.00 0.86 -0.13", "F 0.00 -0.86 0.13", "Mo 0.00 1.81 -1.46", "Mo 1.56 -1.16 -1.30", "Mo -1.56 -1.16 -1.30", "S -1.57 2.60 0.12", "S 1.57 2.60 0.12", "S 1.60 -3.02 0.17", "S -1.60 -3.02 0.17", "S 0.00 -0.17 -2.79", "S 3.13 -0.19 0.19", "S -3.13 -0.19 0.19"], "next_state_found": {"method": "HSE06", "higher_by_eV": {"HSE06": 0.23}, "net_spin_μB": 0, "structure": "One H lies between the sites, with 2 Mo at 1.81 to 1.85 Å and 1 F at 1.86 Å. One F lies 0.72 Å from a 3-fold site of S, with 1 H at 1.86 Å and 1 Mo at 2.02 Å. Those two atoms are 1.86 Å apart."}}, {"method": "HSE06", "charge": -1, "stable_for_fermi_levels_eV": [1.08, 1.44], "net_spin_μB": 1, "structure": "One H lies between the sites, with 2 Mo at 1.83 to 1.85 Å and 1 F at 1.88 Å. One F lies 0.77 Å from a 3-fold site of S, with 1 H at 1.88 Å and 1 Mo at 2.03 Å. Those two atoms are 1.88 Å apart. Its largest moments, in μB, are 0.54 on Mo, 0.50 on Mo and -0.18 on Mo.", "energy_eV": {"HSE06": 82.585}, "of_which_Kumagai_Oba_correction_eV": 0.191, "nearest_atoms": ["H 0.70 0.41 -0.48", "F -0.70 -0.41 0.48", "Mo 0.01 1.83 -1.43", "Mo 1.58 -0.91 -1.43", "Mo -1.68 -0.97 -1.20", "S 1.55 2.70 0.16", "S 3.10 -0.01 0.16", "S -0.11 -0.06 -2.83", "S -1.70 -2.86 0.23", "S -3.32 -0.04 0.23", "Mo 3.14 1.82 -1.39", "S -1.67 -0.96 3.28", "S 1.50 -2.70 0.17", "S -1.58 2.65 0.17"], "next_state_found": {"method": "HSE06", "higher_by_eV": {"HSE06": 0.05}, "net_spin_μB": 1, "structure": "One H lies on a 3-fold site of S, with 1 F at 0.95 Å and 3 Mo at 2.49 to 2.62 Å. One F lies between the sites, with 1 H at 0.95 Å, 8 S at 2.73 to 3.34 Å and 3 Mo at 3.26 to 3.29 Å. Those two atoms are 0.95 Å apart. Its largest moments, in μB, are 0.65 on Mo, 0.59 on Mo and -0.29 on Mo."}}, {"method": "HSE06", "charge": -2, "stable_for_fermi_levels_eV": null, "net_spin_μB": 0, "structure": "One H lies between the sites, with 1 F at 0.96 Å, 3 Mo at 2.41 to 2.67 Å and 2 S at 2.81 Å. One F lies between the sites, with 1 H at 0.96 Å, 9 S at 2.76 to 3.32 Å and 2 Mo at 3.21 to 3.22 Å. A 3-fold site of S is empty, 0.38 Å from the H and 1.03 Å from the F. Those two atoms are 0.96 Å apart.", "energy_eV": {"HSE06": 84.23}, "of_which_Kumagai_Oba_correction_eV": 0.645}], "search": {"charges_tried": [-4, -3, -2, -1, 0, 1, 2, 3, 4], "r2SCAN_relaxations_in_the_small_cell": 485, "r2SCAN_relaxations_in_the_main_cell": 58, "HSE06_relaxations": 23}, "host_crystal": {"lattice": "measured (Physical Review B 65, 0921051, 2002), with the atoms relaxed in r²SCAN", "primitive_cell_Å": ["3.1690 0.0000 0.0000", "-1.5845 2.7444 0.0000", "0.0000 0.0000 12.3240"], "atoms_Å": ["Mo 0.0000 1.8296 3.0810", "Mo 1.5845 0.9148 9.2430", "S 0.0000 1.8296 7.6898", "S 1.5845 0.9148 4.6342", "S 1.5845 0.9148 1.5278", "S 0.0000 1.8296 10.7962"], "static_permittivity_in_r2SCAN_xx_yy_zz": [14.9, 14.9, 6.0], "supercells": {"small": {"atoms": 72, "nearest_image_Å": 11}, "main": {"atoms": 120, "nearest_image_Å": 12.7, "matrix": [[4, 0, 0], [0, -1, -1], [3, 5, 0]], "k_point": [0.23, 0.27, 0.25]}, "large": {"atoms": 240, "nearest_image_Å": 17.6}}}, "run_times": ["search of many r²SCAN relaxations, four at a time, in the small cell, 13 runs (72 to 73 atoms): 990 to 4,730 s each on 16 vCPUs (AMD EPYC, Intel Xeon).", "r²SCAN relaxation, in the main cell, 59 runs: 48 to 562 s each on 8 vCPUs (AMD EPYC, Intel Xeon).", "HSE06 band edges, in the primitive cell (6 atoms): 14 s on 32 vCPUs (AMD EPYC).", "r²SCAN band edges, in the primitive cell, 2 runs (6 atoms): 10 s each on 32 vCPUs (AMD EPYC).", "HSE06 relaxation, in the main cell, 24 runs: 6 to 17 s each on one H100.", "r²SCAN relaxation, in the large cell: 50 s on 32 vCPUs (AMD EPYC).", "r²SCAN relaxation, in the large cell, 3 runs: 6 to 8 s each on one H100."]}